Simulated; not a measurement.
{"formula": "Hf3Ga3Al2", "space_group": "Cmcm", "property": "Bader charges", "method": {"name": "r²SCAN, with Bader's analysis of the density", "program": "our DFT code", "known_error": "In our tests on over 100 crystals, our DFT code's and VASP's mean charges of an element differed by 0.01 e in the median, and by about 0.3 e at most, in perchlorates, where our DFT code's match a calculation with all the electrons."}, "notes": ["Sites are numbered by element in the order of the structure's list, and are given only where an element's atoms differ by 0.05 e or more.", "A Bader charge is not an oxidation state: in a salt it's usually smaller, and in an alloy it also counts how the atoms share the space.", "Our own script averages the atoms' charges, and gives any maximum of the density on a bond between two like atoms of a non-metal or metalloid to those atoms.", "Electrons between the atoms, as in an electride, count as an atom's unless the density has a maximum there.", "The values leave out spin–orbit coupling."], "values": {"mean_charges_e": {"Hf": 1.26, "Ga": -1.8, "Al": 0.8}, "charges_of_unlike_sites_e": {"Hf1": 1.21, "Hf2": 1.29, "Ga1": -1.96, "Ga2": -1.71}, "mean_basin_volumes_Å3": {"Hf": 16.3, "Ga": 22.7, "Al": 11.7}}, "structure": {"cell": {"a": 3.952, "b": 10.363, "c": 13.693}, "sites": [["Hf", "4c", 0, 0.142, 0.25], ["Hf", "8f", 0, 0.4392, 0.1155], ["Ga", "4c", 0, 0.8705, 0.25], ["Ga", "8f", 0, 0.1093, 0.0386], ["Al", "8f", 0, 0.2777, 0.6066]], "relaxed_in": "r²SCAN", "starting_structure": "a calculated one from the Alexandria database"}, "ground_state": {"method": "r²SCAN", "program": "our DFT code", "energy_above_hull_meV_per_atom": 29, "magnetic_order": "none"}, "run_times": {"this_property": ["Our DFT code, r²SCAN single point with Bader charges (16 atoms, 320 k-points): 62 s on 16 vCPUs (Intel Xeon)."]}}